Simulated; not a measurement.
{"formula": "K3LiPa2S6", "space_group": "C2/m", "property": "magnetic ordering temperature, exchange couplings and magnons", "method": {"name": "r²SCAN linear response, with a classical Monte Carlo", "program": "The DFT code and UppASD 6.0.2", "known_error": "Our tests had too few crystals with such spins to give its error."}, "notes": ["The spins are turned slightly, with all the electrons free to relax, and the energy is mapped on E = −Σ J e·e over pairs of unit vectors, so a positive J favours parallel spins.", "The response is on a k-mesh of 100 points, with 132 empty bands and a smearing of 0.05 eV.", "The Curie–Weiss temperature is much rougher than an ordering temperature, and can have the wrong sign where couplings compete.", "With the same couplings, quantum spins S would have mean-field and Curie–Weiss temperatures (S + 1)/S times as large as these classical ones.", "The remaining notes are on the crystal's structure and ground state.", "Few compounds of Pa have been made, so a missing competing phase is likelier than usual.", "A partly filled 5f shell has several states in r²SCAN, and a calculation can end in one that is up to 0.1 eV per atom above the lowest, with another gap and another ranking of the magnetic orders.", "r²SCAN puts the filled 5f levels of protactinium too high and the empty ones too low, so the real gap may be much wider than r²SCAN's.", "With spin–orbit coupling a gap in r²SCAN+rVV10 is usually too narrow, so it needn't be nearer the real one than the gap without.", "r²SCAN+rVV10 can choose the wrong magnetic order, or give one to a crystal that really has none."], "caution": "Some of these results are doubtful; see the notes after them.", "structure": {"cell": {"a": 7.065, "b": 12.243, "c": 7.601, "beta": 107.89}, "sites": [["K", "2a", 0, 0, 0], ["K", "4g", 0, 0.3402, 0], ["Li", "2d", 0, 0.5, 0.5], ["Pa", "4h", 0, 0.1672, 0.5], ["S", "4i", 0.2235, 0, 0.7026], ["S", "8j", 0.2417, 0.3269, 0.7064]], "relaxed_in": "r²SCAN+rVV10", "starting_structure": "a calculated one from the Alexandria database"}, "values": {"neel_temperature_K": null}, "ground_state": {"method": "r²SCAN+rVV10", "program": "dft", "energy_above_hull_meV_per_atom": 8, "magnetic_order": "antiferromagnetic"}, "notes_on_the_results": {"notes": ["Because of the f moments of Pa, none of the figures below is given as a value.", "In this calculation it is an insulator. Its spins are Pa 1.00 μB, with what they induce around them. Spin–orbit coupling is left out, and the functional describes the f moments of Pa badly, so what follows may be far from the truth.", "The chief couplings in meV, each with the first atom's number of such neighbours and how their spins lie: Pa–Pa −0.92 (2 at 4.07 Å, opposed), −0.99 (1 at 4.09 Å, opposed), +0.15 (6 at 7.07 Å, parallel), +0.03 (4 at 7.60 Å, half opposed).", "All of one atom's couplings add up to: Pa +3.69 meV. In such a sum each counts as positive where it favours this order. The model fades them out between 7 and 14 Å, and each sum is of the faded ones, though the chief couplings are given whole. In the model, parallel spins lie 2.8 meV per spin above this order, with the structure held.", "Cooled in UppASD, the model ends in another collinear order, under 0.01 meV per spin below this order. That gain is only 0.2% of the cooled state's energy. In that state the Pa–Pa pairs at 7.60 Å that are opposed in this order have a mean cosine of +1.00, and the Pa–Pa pairs at 7.60 Å that are parallel in this order have a mean cosine of −1.00. It differs only in how its layers are stacked, so it counts as the same.", "In a classical Monte Carlo (UppASD) it orders at 6.8 K, against 14 K in mean field. In one direction its order has next to no stiffness, since its layers or chains are hardly coupled or since couplings cancel, and a lone layer or chain of such spins never quite orders. So the Monte Carlo's figure is only an estimate: the temperature at which the order spreads across the finite sample that was simulated, or across one of its layers. Whether and where the real crystal orders would depend on its anisotropy and on quantum fluctuations, which are left out. The Curie–Weiss temperature is −7.1 K for these classical spins.", "Since this order isn't stable in the model, it has no magnons.", "In our tests this response put near neighbours' couplings up to about 4 meV too far in favour of the order that it started from. With couplings as weak as these, that can decide whether the order is stable, and raise its temperature and its magnons' energies and speeds.", "The remaining notes are on the crystal's structure and ground state.", "The ground state's moments on protactinium are the spins alone, without the orbital moments that spin–orbit coupling brings. The real moments on protactinium, and their order, may be quite different, or they may vanish."]}, "run_times": {"this_property": ["r²SCAN single point (12 atoms, 60 k-points, spin-polarised, light settings): 38 s on 4 vCPUs (Intel Xeon).", "r²SCAN single point with exchange couplings (12 atoms, 100 k-points, spin-polarised): 7.0 min on 16 vCPUs (Intel Xeon).", "UppASD, classical Heisenberg Monte Carlo temperature scan with the model's ground state (2 spins and 64 couplings per cell, supercells of some thousands of spins): 60 s on 16 vCPUs (Intel Xeon).", "Together these used 2.2 vCPU-hours."]}}